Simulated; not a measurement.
{"formula": "MgNi4B", "space_group": "P6/mmm", "property": "electric field gradients and quadrupole couplings", "method": {"name": "r²SCAN", "program": "our DFT code", "known_error": "In our tests on 74 crystals, 83 quadrupole couplings of various elements lay typically 10% from the measured ones, and within 25% four times in five, though small ones can be far off."}, "notes": ["The gradients are for atoms at rest. Vzz is the tensor's principal value of largest size. A coupling is the size of eQVzz/h, for the isotope's tabulated quadrupole moment Q (Stone, IAEA, INDC(NDS)-0833, 2021). A site's number counts its element's sites in the structure's order."], "caution": "Some of these results are doubtful; see the notes after them.", "structure": {"cell": {"a": 4.82, "c": 6.774}, "sites": [["Mg", "1a", 0, 0, 0], ["Mg", "1b", 0, 0, 0.5], ["Ni", "2c", "1/3", "2/3", 0], ["Ni", "6i", 0.5, 0, 0.2935], ["B", "2d", "1/3", "2/3", 0.5]], "relaxed_in": "r²SCAN", "starting_structure": "a calculated one from the Alexandria database"}, "values": {"sites": {"Mg1": {"Vzz_1e21_V_per_m2": 1.36, "asymmetry": 0.0, "isotope": "25Mg", "quadrupole_coupling_size_MHz": 6.56, "highest_NQR_line_MHz": 1.97}, "Mg2": {"Vzz_1e21_V_per_m2": 0.49, "asymmetry": 0.0, "isotope": "25Mg", "quadrupole_coupling_size_MHz": 2.36, "highest_NQR_line_MHz": 0.708}, "Ni1": {"Vzz_1e21_V_per_m2": -0.4, "asymmetry": 0.0, "isotope": "61Ni", "quadrupole_coupling_size_MHz": 1.56, "highest_NQR_line_MHz": 0.78}, "Ni2": {"Vzz_1e21_V_per_m2": -4.83, "asymmetry": 0.29, "isotope": "61Ni", "quadrupole_coupling_size_MHz": 18.9, "highest_NQR_line_MHz": 9.59}, "B": {"Vzz_1e21_V_per_m2": -0.87, "asymmetry": 0.0, "Vzz_axis": "along c", "isotope": "11B", "quadrupole_coupling_size_MHz": 0.852, "highest_NQR_line_MHz": 0.426}}}, "ground_state": {"method": "r²SCAN", "program": "our DFT code", "energy_above_hull_meV_per_atom": 100, "magnetic_order": "none"}, "notes_on_the_results": {"notes": ["By Löwdin's projections, B's p orbital along the axis of Vzz holds 1.05 electrons, and the two across it 0.93 each on average. These counts move charge from anions to cations, so they compare only between sites with like neighbours, and to about 0.03 electron. In our tests an imbalance of under 0.2 electron followed the gradient poorly.", "The gradient at Ni1 and Ni2 is less sure than the known error says. In our repeats of gradients over 0.3 × 10²¹ V/m² that passed our other checks, our DFT code's and VASP's sizes differed by over a quarter at 17 of 48 sites of Ni and 12 of 44 of Ir, against 4% of all others.", "At Mg1, Mg2, Ni1 and Ni2, a coarser mesh of k-points may change the gradient by up to a quarter, or by 0.04 × 10²¹ V/m² where it is small."]}, "run_times": {"this_property": ["Our DFT code, r²SCAN single point with electric field gradients (12 atoms, 1,690 k-points): 17 s on 16 vCPUs (Intel Xeon).", "Our DFT code, r²SCAN single point with electric field gradients (12 atoms, 800 k-points): 29 s on 4 vCPUs (Intel Xeon).", "Our DFT code, r²SCAN single point (12 atoms, 800 k-points): 37 s on 4 vCPUs (Intel Xeon).", "Together these used 8.9 vCPU-minutes."]}}